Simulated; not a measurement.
{"formula": "W2MoCoB3", "space_group": "Cmcm", "property": "surface energy and work function", "of": {"face": "(0 0 1)", "termination": "half a plane of Co, with WB at 1.12 Å beneath it as cut"}, "method": {"name": "r²SCAN on a slab", "program": "dft", "known_error": "In our r²SCAN tests, work functions were 0.2 eV too low on average and up to 0.7 (37 faces of 16 crystals), and five elements' mean surface energies within 21% of measurement; compounds' are untested."}, "notes": ["The slab has no spin, so any moment that Co would take up at the face is left out.", "The surface stress is rough: in our test on one face of a metal, it went from 0.8 to 1.9 N/m with the mesh and the thickness.", "The cut leaves half of one plane on each side, and a face that ends in a whole plane can have very different values.", "The slab is bare and stoichiometric. A learned potential (PET-OMat) chose its cut and starting positions, from which r²SCAN relaxed it. A reconstruction may have been missed, and no other thickness was tried.", "The values leave out spin–orbit coupling.", "The remaining notes are on the crystal's structure and ground state.", "r²SCAN puts the magnetic metals Cr, Fe and Co too low in energy beside many of their compounds, so one that has been made can seem unstable, most of all where that element is among its competing phases."], "values": {"surface_energy_J_per_m2": 3.91, "work_function_eV": 4.7, "tensile_surface_stress_averaged_over_directions_N_per_m": 4.1, "outer_atoms_move_out_from_slab_middle_A": {"Co": -0.19}}, "structure": {"cell": {"a": 3.162, "b": 8.409, "c": 10.732}, "sites": [["W", "8f", 0, 0.2884, 0.1062], ["Mo", "4c", 0, 0.001, 0.25], ["Co", "4a", 0, 0, 0], ["B", "4c", 0, 0.7079, 0.25], ["B", "8f", 0, 0.4148, 0.6022]], "relaxed_in": "r²SCAN", "starting_structure": "a calculated one, made by putting other elements into a structure from the Materials Project or the Crystallography Open Database and relaxing it with the learned potential PET-OMat", "slab": {"atoms": 28, "thickness_A": 10.7, "surface_cell": {"a": 4.49, "b": 6.32, "gamma": 110.6}}}, "ground_state": {"method": "r²SCAN", "program": "dft", "energy_above_hull_meV_per_atom": 3, "magnetic_order": "none"}, "notes_on_the_results": {"notes": ["The cut breaks 22.6 W–Co (2.64 to 2.68 Å), 15.0 Co–B (2.05 Å), 15.0 W–B (2.48 Å), 15.0 W–W (2.85 Å) and 7.5 Mo–Co (2.68 Å) bonds per nm², for the two new faces together.", "Another cut of this face gives 3.73 J/m², as the mean of its two sides."]}, "run_times": {"this_property": ["The learned potential PET-OMat, first guess at the structure, which DFT may not use (14 atoms): 10 s on 4 vCPUs (AMD EPYC).", "The learned potential PET-OMat, screening and relaxations of candidate slabs, 4 runs: from 33 s (at most 112 atoms, 1 face) to 4.9 min (at most 112 atoms, 13 faces) on 16 vCPUs (AMD EPYC), summing to 7.6 min.", "r²SCAN relaxation in a fixed cell, 4 runs (cell with vacuum): from 14 s (14 atoms, 144 k-points, 5 steps) to 75 s (28 atoms, 54 k-points, 5 steps) on 16 vCPUs, summing to 3.5 min.", "r²SCAN single point, 8 runs: from 17 s (14 atoms, 2,268 k-points) to 2.5 min (14 atoms, 1,722 k-points) on 16 vCPUs, summing to 9.1 min.", "Together these used 5.4 vCPU-hours.", "These runs were for 4 cuts of its faces together."]}}